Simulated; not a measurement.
{"formula": "ZrS2", "space_group": "P6_3mc", "property": "point defect", "of": {"defect": "O on S's site", "site": ["S", "2a", 0, 0, 0.1216]}, "method": {"name": "DD-RSH-CAM supercell at one k-point, with the atoms held where r²SCAN+rVV10 left them after a search in PBEsol, and corrected for its size", "program": "VASP 6.6.1, with our DFT code for the band gap and the permittivities, and pydefect 0.10.1 for the correction"}, "notes": ["Charges from +2 to −2 were calculated, in a supercell of 54 atoms whose images lie 11.0 Å apart. There, at one mean-value k-point, away from Γ, VASP relaxed 17 defect structures with PBEsol, and then, with r²SCAN+rVV10, the best at each charge that the defect held. A relaxation stops, often at its first step in the second functional, once it is predicted to gain under 4 meV more in the first or 8 meV in the second, and that gain is counted. One that runs out of steps may have up to 50 meV left. The size correction (after Kumagai and Oba) uses a static permittivity of 5 to 43 by axis. Of two sites it is on the one that is lowest at a charge of 0, by 0.01 eV in PBEsol. Its other charges were started only there, and on another site its levels may differ.", "VASP then ran DD-RSH-CAM on one of the defect's structures and on the perfect cell, with the atoms held. Those are the states that were stable in r²SCAN or might become so, and the hybrid hasn't tested any other charge. The valence-band top is the perfect cell's highest level, moved by r²SCAN's step from its k-point to the true top, and the gap of 2.0 eV is DD-RSH-CAM's by our DFT code. DD-RSH-CAM's share of exact exchange falls from 100% at short range to 13% at long range, which is the inverse of the crystal's electronic permittivity, and is half way between at 0.4 Å. Where a band edge is made of d levels whose shell isn't full, DD-RSH-CAM's gap can be far too wide: by 1 to 3 eV in the monoxides from MnO to NiO (Liu et al., 2020, J. Phys.: Condens. Matter 32, 015502). In our tests it is 0.7 eV too wide in TiO₂, whose shell is empty, and in LiCoO₂, whose cobalt has no moment, it is 6.5 eV where HSE06 gives 4.2.", "An electron that might trap itself beside it wasn't sought. Only the nearest neighbours are listed, so longer bonds may be left out.", "The remaining notes are on the crystal's structure and ground state.", "The gap in r²SCAN+rVV10 is typically 20 to 30% too narrow, by our tests."], "structure": {"cell": {"a": 3.677, "c": 11.854}, "sites": [["Zr", "2b", "1/3", "2/3", 0], ["S", "2a", 0, 0, 0.1216], ["S", "2b", "1/3", "2/3", 0.3785]], "relaxed_in": "r²SCAN+rVV10", "starting_structure": "a calculated one from the Open Quantum Materials Database"}, "values": {"host_band_gap_eV": 1.98, "stable_charges": [0], "transition_levels": []}, "ground_state": {"method": "r²SCAN+rVV10", "program": "our DFT code", "energy_above_hull_meV_per_atom": 0, "magnetic_order": "none"}, "notes_on_the_results": {"notes": ["The defect is neutral at every Fermi level, with no level found in the gap. No positive state was found to be stable in the gap. No negative state was found to be stable in the gap.", "Counting from the valence-band top, the study from r²SCAN+rVV10's energies, in HSE06's gap of 1.8 eV, has no level in the gap.", "At a charge of 0, it has 3 Zr at 2.12 Å, where S had 3 Zr at 2.57 Å, and lies 0.7 Å off the site."], "on_the_method": {"known_error": "This sort of defect wasn't checked systematically, but donors' levels deeper than 0.1 eV were 0.4 eV from measured ones on average, and anion vacancies' 0.2 eV."}}, "run_times": {"this_property": ["Our DFT code, r²SCAN DFPT permittivity and Born charges with their ground state (6 atoms, 192 k-points, 576-point k-mesh for the density and further k-points of its own for the field's response): 50 s on 4 vCPUs (AMD EPYC).", "Our DFT code, RPA@r²SCAN dielectric matrix at one q-point with its ground state (6 atoms, 9 k-points, 1,246 empty bands, 150 eV screening cutoff): 33 s on 16 vCPUs (Intel Xeon).", "Our DFT code, DD-RSH-CAM single point (6 atoms, 192 k-points): 27 s on 16 vCPUs (Intel Xeon).", "Our DFT code, DD-RSH-CAM's screened stand-in single point with band energies (6 atoms, 192 k-points, bands at 1 k-point): 34 s on 16 vCPUs (Intel Xeon).", "Our DFT code, r²SCAN single point, 2 runs (6 atoms): 6 s (72 k-points) and 8 s (400 k-points) on 4 vCPUs (AMD EPYC).", "Our DFT code, r²SCAN single point with band energies, 4 runs (6 atoms): from 6 s (72 k-points, bands at 24 k-points) to 9 s (72 k-points, bands at 64 k-points) on 4 vCPUs (AMD EPYC), summing to 30 s.", "Our DFT code, HSE06 single point with band energies (6 atoms, 192 k-points, bands at 1 k-point): 22 s on 16 vCPUs (AMD EPYC).", "Our DFT code, r²SCAN DFPT Γ-point phonons, permittivity and Born charges with their ground state (6 atoms, 192 k-points, 576-point k-mesh for the density and further k-points of its own for the field's response): 22 s on 16 vCPUs (AMD EPYC).", "pydefect, finite-size charge corrections, 18 runs: 2 to 4 s each on 4 vCPUs (AMD EPYC), summing to 53 s.", "Its runs, timed or not, include those on the perfect crystal, and the semilocal search for the defect's structures."]}}